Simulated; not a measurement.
{"formula": "RhPtZn4Ge2", "space_group": "P-6m2", "property": "Bader charges", "method": {"name": "r²SCAN, with Bader's analysis of the density", "program": "our DFT code", "known_error": "In our tests on over 100 crystals, our DFT code's and VASP's mean charges of an element differed by 0.01 e in the median, and by about 0.3 e at most, in perchlorates, where our DFT code's match a calculation with all the electrons."}, "notes": ["Sites are numbered by element in the order of the structure's list, and are given only where an element's atoms differ by 0.05 e or more.", "A Bader charge is not an oxidation state: in a salt it's usually smaller, and in an alloy it also counts how the atoms share the space.", "Our own script averages the atoms' charges, and gives any maximum of the density on a bond between two like atoms of a non-metal or metalloid to those atoms.", "Electrons between the atoms, as in an electride, count as an atom's unless the density has a maximum there.", "The values leave out spin–orbit coupling."], "values": {"mean_charges_e": {"Rh": -0.93, "Pt": -1.28, "Zn": 0.44, "Ge": 0.23}, "charges_of_unlike_sites_e": {"Ge1": 0.14, "Ge2": 0.33}, "mean_basin_volumes_Å3": {"Rh": 18.1, "Pt": 21.1, "Zn": 13.1, "Ge": 16.2}}, "structure": {"cell": {"a": 4.208, "c": 8.087}, "sites": [["Rh", "1a", 0, 0, 0], ["Pt", "1d", "1/3", "2/3", 0.5], ["Zn", "2g", 0, 0, 0.3194], ["Zn", "2h", "1/3", "2/3", 0.1703], ["Ge", "1e", "2/3", "1/3", 0], ["Ge", "1f", "2/3", "1/3", 0.5]], "relaxed_in": "r²SCAN", "starting_structure": "a calculated one from the Open Quantum Materials Database"}, "ground_state": {"method": "r²SCAN", "program": "our DFT code", "energy_above_hull_meV_per_atom": 71, "magnetic_order": "none"}, "run_times": {"this_property": ["Our DFT code, r²SCAN single point with Bader charges (8 atoms, 864 k-points): 35 s on 4 vCPUs (AMD EPYC)."]}}